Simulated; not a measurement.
{"formula": "Bi2GeO5", "space_group": "Cmc2_1", "property": "point defect", "of": {"defect": "Pb on Bi's site"}, "method": {"name": "HSE06 supercell at one k-point, with the atoms relaxed from where r²SCAN left them after a search in PBEsol, and corrected for its size, with r²SCAN's changes of energy in a larger supercell of 144 atoms", "program": "VASP 6.6.1, with our DFT code for the band gap and the permittivities, and pydefect 0.10.1 for the correction", "known_error": "Only two deep acceptors' levels were checked, which were 0.06 and 0.13 eV deeper than measured; those tests had no larger supercell and no relaxation in the hybrid."}, "notes": ["Charges from +1 to −1 were calculated, in a supercell of 64 atoms whose images lie 9.9 Å apart. There, at one mean-value k-point, away from Γ, VASP relaxed 17 defect structures with PBEsol, and then, with r²SCAN, the best at each charge that the defect held. A relaxation stops, often at its first step in the second functional, once it is predicted to gain under 4 meV more in the first or 8 meV in the second, and that gain is counted. One that runs out of steps may have up to 50 meV left. The size correction (after Kumagai and Oba) uses a static permittivity of 21 to 41 by axis.", "Spin–orbit coupling is left out, and could move a level in the 6p shell of Pb by half an eV or more, though hardly one in its 6s shell.", "Only the nearest neighbours are listed, so longer bonds may be left out.", "In such a compound of Bi, HSE06's gap may be too wide as well as too narrow, and the levels' depths err with it.", "The remaining notes are on the crystal's structure and ground state.", "With spin–orbit coupling a gap in r²SCAN is usually too narrow, so it needn't be nearer the real one than the gap without."], "caution": "The crystal's structure or ground state is in some doubt; see the notes after the results.", "structure": {"cell": {"a": 15.722, "b": 5.519, "c": 5.401}, "sites": [["Bi", "8b", 0.1684, 0.2193, 0], ["Ge", "4a", 0, 0.3138, 0.4578], ["O", "4a", 0, 0.4163, 0.7719], ["O", "8b", 0.0959, 0.1682, 0.4065], ["O", "8b", 0.2481, 0.0146, 0.7236]], "relaxed_in": "r²SCAN", "starting_structure": "a calculated one from the Materials Project"}, "values": {"host_band_gap_eV": 3.79, "stable_charges": [1, -1], "transition_levels": [{"charges": "+1/-1", "above_valence_band_eV": 1.15, "below_conduction_band_eV": 2.65}]}, "ground_state": {"method": "r²SCAN", "program": "our DFT code", "energy_above_hull_meV_per_atom": 9, "magnetic_order": "none"}, "notes_on_the_results": {"notes": ["VASP then relaxed the perfect cell and four of the defect's structures in HSE06, on the same lattice. The perfect cell's atoms moved by up to 0.02 Å, which gained 0.08 eV, and the defect's structures were given the same moves beforehand. The valence-band top is the perfect cell's highest level, moved by r²SCAN's step from its k-point to the true top. The gap of 3.79 eV is HSE06's by our DFT code on r²SCAN's structure, plus the 0.03 eV by which relaxing widened it at the cell's k-point. These values leave out spin–orbit coupling, which narrows the ground state's gap by 0.27 eV.", "With r²SCAN, VASP also relaxed the states that are stable or nearly so in a larger supercell, of 144 atoms whose images lie 12.6 Å apart, and corrected them likewise. That changed their energies by +0.01 eV at +1, −0.01 eV at 0 and +0.02 eV at −1. HSE06 wasn't run in that cell, and its energies at those charges are given the same changes.", "As the Fermi level rises through the gap, the defect's charge goes from +1 to −1. (+1/−1) lies 1.15 eV above the valence-band top and 2.65 eV below the conduction-band bottom. It takes more than one electron at once (negative U), and there the charge 0 lies 0.12 eV higher.", "Counting from the valence-band top, the study from r²SCAN's energies, in HSE06's gap of 3.76 eV on r²SCAN's structure, has (+1/−1) at 1.17 eV.", "At a charge of −1, it has 6 O at 2.36 to 2.66 Å, where Bi had 6 O at 2.15 to 2.59 Å. At a charge of +1, it has 6 O at 2.13 to 2.36 Å, where Bi had 6 O at 2.15 to 2.59 Å.", "The defect's own relaxation in HSE06 gained 0.05 eV at +1, 0.03 eV at 0 and 0.01 eV at −1.", "The following capture's numbers are only for information, and aren't settled, since one of its two states isn't counted as stable. At a charge of 0 the defect can capture an electron from the conduction-band bottom, which frees 2.77 eV. The atoms then move, by 4.3 amu^½ Å in mass-weighted distance, and give 1.20 eV to phonons, so the emission peaks at 1.57 eV. Of that relaxation, 0.36 eV is the correction for the cell's size, mostly for the ions' polarisation beyond it. The motion and its forces are only those within the cell. By the forces that set off that motion, the phonons' mean energy is 53 meV, and so the Huang–Rhys factor is 22. That makes the band 0.60 eV wide at half its height in the cold, and 0.68 eV at 300 K. The two states' parabolas cross 0.51 eV up, which is the classical barrier to capture without light. Any error in HSE06's gap passes into these energies. This capture is at the level (0/−1), 1.02 eV above the valence-band top and 2.77 eV below the conduction-band bottom. That isn't among the levels above, since the state at a charge of 0 misses being stable by 0.12 eV where it comes nearest. In that state, with one unpaired electron and 48% of the atoms' spin on one Pb and one O, it has 6 O at 2.21 to 2.58 Å, where Bi had 6 O at 2.15 to 2.59 Å.", "The remaining notes are on the crystal's structure and ground state.", "Learned potentials relaxed some other structures of this formula and put them higher, and DFT didn't calculate them, so one may still be lower.", "Without spin–orbit coupling, a wide gap in r²SCAN of an oxide of Bi is typically within about 10% of the measured edge of absorption."]}, "run_times": {"this_property": ["Our DFT code, r²SCAN single point (16 atoms, 36 k-points): 23 s on 4 vCPUs (Intel Xeon).", "Our DFT code, HSE06 single point with band energies (16 atoms, 24 k-points, bands at 2 k-points): 41 s on 16 vCPUs (AMD EPYC).", "Our DFT code, r²SCAN single point with band energies (16 atoms, 100 k-points, bands at 4 k-points): 21 s on 4 vCPUs (AMD EPYC).", "Our DFT code, r²SCAN DFPT Γ-point phonons, permittivity and Born charges with their ground state (16 atoms, 36 k-points, further k-points of its own for the field's response): 37 s on 16 vCPUs (AMD EPYC).", "Our DFT code, r²SCAN DFPT Γ-point phonons with their ground state (16 atoms, 200 k-points): 93 s on 16 vCPUs (AMD EPYC).", "pydefect, finite-size charge corrections, 30 runs: 2 to 4 s each on 4 vCPUs (AMD EPYC), summing to 70 s.", "Its runs, timed or not, include those on the perfect crystal, and the semilocal search for the defect's structures."]}}